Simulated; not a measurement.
{"formula": "LaCuO3", "space_group": "R-3c", "property": "phonon spectrum", "method": {"name": "harmonic phonons by finite displacements in r²SCAN", "program": "The DFT code for the forces and phonopy 4.13 for the interpolation, with our own scripts for the force constants and sums", "known_error": "In our tests of r²SCAN on magnetic insulators, mostly with a U, the highest optical frequency at Γ, without any longitudinal shift, was typically 1% from the measured one and at worst 35% (17 crystals), and the entropy, which lacks the spins' part, up to 22% too low (4)."}, "notes": ["The force constants are from frozen waves at 4 distinct wavevectors, on a superlattice that is at least 10 Å across.", "The LO–TO splitting is from Born charges and ε∞ found by perturbation theory with PBEsol+U, on the crystal as relaxed in PBEsol+U, with a U of 7 eV on Cu, so the longitudinal modes and the highest frequency are less sure than the rest.", "The sums over the modes are given whether or not the crystal survives to each temperature, and leave out anharmonicity, thermal expansion and the spins' part.", "An instability between the calculated wavevectors could be missed, as could a weak one to a uniform strain.", "The Debye temperature is that of a Debye spectrum with the same mean frequency, and can lie far from the usual one, which rests on the sound waves.", "The dispersion's lines are in the reciprocal axes of the conventional cell, and run from Γ up to the wave that doubles the primitive cell. A point with * is interpolated, which is least sure for the lowest branches, and can make a real mode imaginary. At ζ = 0 the longitudinal modes have their shift for that direction.", "Wavevectors q are in the reciprocal axes of the conventional cell.", "The remaining notes are on the crystal's structure and ground state.", "The measured crystal that matches it was made under high pressure, and may be only metastable at normal pressure.", "r²SCAN can choose the wrong magnetic order, or give one to a crystal that really has none."], "caution": "The crystal's structure or ground state is in some doubt; see the notes after the results.", "values": {"has_imaginary_modes": false, "highest_frequency_cm-1": 606, "optical_frequencies_at_gamma_cm-1": [60, 60, 123, 133, 157, 157, 160, 160, 238, 249, 249, 310, 310, 311, 313, 346, 360, 360, 362, 402, 402, 437, 437, 558, 577, 577, 599], "frequencies_at_zone_boundary_cm-1": {"q = (0, 1/2, 1)": [66, 77, 95, 121, 129, 131, 169, 174, 189, 224, 230, 235, 257, 283, 289, 300, 329, 330, 332, 344, 370, 376, 430, 460, 467, 495, 545, 551, 558, 567], "q = (1/2, 0, 1/2)": [81, 81, 108, 108, 121, 121, 157, 157, 180, 180, 229, 229, 247, 247, 292, 292, 322, 322, 336, 336, 377, 377, 460, 460, 499, 499, 502, 502, 605, 605], "q = (0, 0, 3/2)": [108, 108, 108, 108, 124, 124, 192, 192, 192, 192, 247, 247, 284, 284, 284, 284, 290, 290, 376, 376, 376, 376, 415, 415, 501, 501, 501, 501, 596, 596]}, "dispersion_cm-1": {"(ζ, 0, 0)": {"ζ = 0": [0, 0, 0, 60, 60, 123, 133, 157, 160, 160, 173, 238, 249, 250, 310, 311, 313, 313, 346, 360, 362, 386, 402, 402, 437, 437, 558, 577, 596, 599], "ζ = 3/4*": [82, 94, 106, 112, 131, 132, 169, 175, 184, 191, 210, 251, 252, 263, 294, 302, 312, 330, 333, 358, 366, 385, 434, 444, 457, 498, 502, 562, 576, 595], "ζ = 3/2": [66, 77, 95, 121, 129, 131, 169, 174, 189, 224, 230, 235, 257, 283, 289, 300, 329, 330, 332, 344, 370, 376, 430, 460, 467, 495, 545, 551, 558, 567]}, "(ζ, ζ, 0)": {"ζ = 0": [0, 0, 0, 60, 60, 123, 133, 157, 160, 160, 173, 238, 249, 250, 310, 311, 313, 313, 346, 360, 362, 386, 402, 402, 437, 437, 558, 577, 596, 599], "ζ = 1/3*": [71, 91, 92, 111, 122, 136, 167, 183, 188, 204, 225, 230, 244, 256, 286, 312, 315, 324, 335, 348, 376, 381, 462, 464, 466, 471, 527, 558, 565, 591], "ζ = 1/2": [66, 77, 95, 121, 129, 131, 169, 174, 189, 224, 230, 235, 257, 283, 289, 300, 329, 330, 332, 344, 370, 376, 430, 460, 467, 495, 545, 551, 558, 567]}, "(0, 0, ζ)": {"ζ = 0": [0, 0, 0, 60, 60, 123, 156, 157, 157, 160, 160, 238, 249, 249, 310, 310, 313, 323, 346, 360, 360, 362, 402, 402, 437, 437, 577, 577, 580, 599], "ζ = 3/4*": [68, 68, 110, 110, 110, 118, 167, 167, 174, 174, 178, 250, 267, 267, 295, 295, 297, 329, 362, 362, 369, 394, 396, 396, 455, 455, 554, 554, 586, 600], "ζ = 3/2": [108, 108, 108, 108, 124, 124, 192, 192, 192, 192, 247, 247, 284, 284, 284, 284, 290, 290, 376, 376, 376, 376, 415, 415, 501, 501, 501, 501, 596, 596]}}, "density_of_states": {"bin_width_cm-1": 40, "percent_of_modes": [0, 4, 10, 8, 10, 6, 8, 9, 10, 7, 2, 9, 4, 4, 6, 1]}, "mean_frequency_cm-1": 301, "mean_frequency_by_element_cm-1": {"La": 125, "Cu": 275, "O": 369}, "debye_temperature_of_the_mean_frequency_K": 578, "widest_gap_cm-1": 0, "zero_point_energy_meV_per_atom": 56.0, "vibrational_free_energy_meV_per_atom": {"50 K": 56, "100 K": 54, "200 K": 44, "298 K": 25, "600 K": -71, "1000 K": -255}, "vibrational_entropy_J_per_K_mol_atoms": {"50 K": 1.4, "100 K": 5.6, "200 K": 14.6, "298 K": 22.1, "600 K": 37.7, "1000 K": 50.0}, "isochoric_heat_capacity_J_per_K_mol_atoms": {"50 K": 3.4, "100 K": 9.1, "200 K": 16.9, "298 K": 20.5, "600 K": 23.7, "1000 K": 24.5}, "isochoric_specific_heat_at_298_K_J_per_g_K": 0.409, "mean_on_site_force_constant_N_per_m": {"La": 155, "Cu": 324, "O": 147}, "rms_displacement_along_one_axis_at_298_K_Å": {"La": 0.072, "Cu": 0.056, "O": 0.09}, "rms_displacement_along_one_axis_at_0_K_Å": {"La": 0.034, "Cu": 0.034, "O": 0.06}, "rms_displacement_by_axis_at_298_K_Å": {"La": {"c": 0.072, "perpendicular to c": 0.073}, "Cu": {"c": 0.055, "perpendicular to c": 0.056}, "O": {"c": 0.095, "perpendicular to c": 0.087}}}, "structure": {"cell": {"a": 5.495, "c": 13.176}, "sites": [["La", "6a", 0, 0, 0.25], ["Cu", "6b", 0, 0, 0], ["O", "18e", 0.4471, 0, 0.25]], "relaxed_in": "r²SCAN", "starting_structure": "a measured one from the Crystallography Open Database"}, "ground_state": {"method": "r²SCAN", "program": "dft", "energy_above_hull_meV_per_atom": 0, "magnetic_order": "antiferromagnetic"}, "notes_on_the_results": {"notes": ["The optical frequencies at Γ are without the shift of the longitudinal modes, which takes none above the highest.", "The zone's boundary is listed only where a wave doubles the cell. The softest mode there has 78% of its kinetic energy on La and 22% on O.", "The spectrum has no gap wider than 6 cm⁻¹.", "The forces are those of its calculated antiferromagnetic order at 0 K.", "The remaining notes are on the crystal's structure and ground state.", "Without a U, the gap in r²SCAN of a compound with moments on an open d shell can be several times too narrow."]}, "run_times": {"this_property": ["r²SCAN single point, 30 runs (spin-polarised): from 10 s (10 atoms, 8×8×8 k-mesh) to 89 s (20 atoms, 256 k-points) on 16 vCPUs (AMD EPYC), summing to 27 min.", "PBEsol+U single point, 14 runs (10 atoms, spin-polarised): from 7 s (50 k-points, light settings) to 27 s (400 k-points) on 4 vCPUs (AMD EPYC), summing to 4.0 min.", "PBEsol+U search for the lowest filling of the orbitals, 2 runs (10 atoms, 3×3×3 k-mesh, spin-polarised, light settings): 4 to 9 s each on 4 vCPUs (AMD EPYC).", "PBEsol+U relaxation (10 atoms, 196 k-points, spin-polarised, 6 steps): 11 s on 16 vCPUs (AMD EPYC).", "PBEsol+U single point with band energies (10 atoms, 7×7×7 k-mesh, bands at 177 k-points, spin-polarised): 16 s on 16 vCPUs (AMD EPYC).", "PBEsol+U single point with band energies (10 atoms, 7×7×7 k-mesh, bands at 71 k-points, spin-polarised): 18 s on 4 vCPUs (AMD EPYC).", "PBEsol+U DFPT permittivity and Born charges with their ground state (10 atoms, 7×7×7 k-mesh, 8×8×8 k-mesh for the field's response in a reduced basis, 12×12×12 k-mesh for the sum of the electric susceptibility, spin-polarised): 3.6 min on 16 vCPUs (AMD EPYC).", "phonopy, phonon spectrum and thermal properties from given force constants (10 atoms): 2 s on 4 vCPUs (Intel Xeon).", "phonopy, phonon density of states from given force constants (10 atoms): 2 s on 4 vCPUs (AMD EPYC).", "phonopy, phonon dispersion from given force constants (10 atoms): 2 s on 4 vCPUs (AMD EPYC).", "Together these used 8.7 vCPU-hours."]}}